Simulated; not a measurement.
{"formula": "Na2BaSr2Sn2", "space_group": "R-3m", "property": "electric field gradients and quadrupole couplings", "method": {"name": "r²SCAN", "program": "dft", "known_error": "In our tests on 74 crystals, 83 quadrupole couplings of various elements lay typically 10% from the measured ones, and within 25% four times in five, though small ones can be far off."}, "notes": ["The gradients are for atoms at rest. Vzz is the tensor's principal value of largest size. A coupling is the size of eQVzz/h, for the isotope's tabulated quadrupole moment Q (Stone, IAEA, INDC(NDS)-0833, 2021).", "Spin–orbit coupling is left out, which can move the gradients at and beside Sn. In our tests it moved some heavy elements' by next to nothing, and Bi's in Bi₂Se₃ by over half.", "The remaining notes are on the crystal's structure and ground state.", "With spin–orbit coupling a gap in r²SCAN is usually too narrow, so it needn't be nearer the real one than the gap without."], "values": {"sites": {"Na": {"Vzz_1e21_V_per_m2": 1.61, "asymmetry": 0.0, "Vzz_axis": "along c", "isotope": "23Na", "quadrupole_coupling_size_MHz": 4.05, "highest_NQR_line_MHz": 2.03}, "Ba": {"Vzz_1e21_V_per_m2": 2.69, "asymmetry": 0.0, "isotope": "137Ba", "quadrupole_coupling_size_MHz": 15.3, "highest_NQR_line_MHz": 7.66}, "Sr": {"Vzz_1e21_V_per_m2": 0.086, "asymmetry": 0.0, "isotope": "87Sr", "quadrupole_coupling_size_MHz": 0.633, "highest_NQR_line_MHz": 0.106}, "Sn": {"Vzz_1e21_V_per_m2": 2.54, "asymmetry": 0.0}}}, "structure": {"cell": {"a": 5.49, "c": 29.542}, "sites": [["Na", "6c", 0, 0, 0.401], ["Ba", "3a", 0, 0, 0], ["Sr", "6c", 0, 0, 0.1303], ["Sn", "6c", 0, 0, 0.2515]], "relaxed_in": "r²SCAN", "starting_structure": "a calculated one from the Alexandria database"}, "ground_state": {"method": "r²SCAN", "program": "dft", "energy_above_hull_meV_per_atom": 44, "magnetic_order": "none"}, "notes_on_the_results": {"notes": ["The remaining notes are on the crystal's structure and ground state.", "At its size, the gap in r²SCAN is typically 20 to 40% too narrow, by our tests, and can be under half the real one."]}, "run_times": {"this_property": ["r²SCAN single point with electric field gradients (7 atoms, 196 k-points): 13 s on 4 vCPUs (Intel Xeon)."]}}